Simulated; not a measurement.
{"formula": "YPd2Ag", "space_group": "Fm-3m", "property": "optical response and colour of a metal", "method": {"name": "r²SCAN", "program": "dft", "known_error": "In our tests on 21 metals, its reflectance near 633 nm missed the measured one by 4 percentage points in the median, but by 19 to 28 in copper, TiN and AuAl₂, and in an earlier test by 38 in VN."}, "notes": ["The spectrum is that of independent particles, without local fields or spin–orbit coupling. The free electrons' damping isn't calculated, but taken as 0.1 eV. The transitions between bands are smeared by 0.1 eV, and their lifetimes, which would smooth peaks and dips, are left out.", "A reflectance is a flat surface's at normal incidence, and the colour is that of its mirror reflection in daylight. They and ε are means over polarisations. The film is free-standing and has that mean ε, and the sunlight is AM1.5G. The sphere is far smaller than the wavelength, and a value for a range is a mean over photon energy. The dip is the lowest clear local minimum from 390 to 750 nm, and its place is only rough.", "r²SCAN puts the filled d bands of Ag too high, so any transitions from them begin too low, in a true metal by some tenths of an eV.", "The lowest plasmon is taken as the first energy at which ε₁ rises through zero with an ε₂ under 2, or under 5 if that zero is sharp. The strongest peak of energy loss can lie far higher. Over 8 eV ε₁ often grazes zero, so the plasmon can be many eV wide, and another zero could have counted. Its energy hasn't been tested against measurement."], "values": {"unscreened_plasma_energy_of_free_electrons_eV": 6.14, "lowest_plasmon_eV": 10.58, "interband_onset_eV": null, "reflectance_percent": {"450 nm": 39, "550 nm": 36, "633 nm": 39, "650 nm": 39}, "permittivity_at_633_nm": {"ε1": -0.65, "ε2": 7.1}, "dip_in_reflectance": {"wavelength_nm": 510, "reflectance_percent": 32}, "interband_ε2": {"0.5 eV": 37, "0.75 eV": 16, "1 eV": 9.1, "1.25 eV": 5.8, "1.5 eV": 4.1, "2 eV": 7.0, "3 eV": 10, "5 eV": 6.9}, "plasmonic_quality_−ε1/ε2_at_633_nm": 0.09, "colour_CIELAB": {"L*": 67, "a*": 6, "b*": -2, "C*": 6}, "sunlight_absorbed_by_an_opaque_piece_percent": 37, "daylight_through_a_10_nm_film_percent": 49, "absorption_of_a_small_sphere_in_water_um2_per_um3": {"400 to 700 nm": 24, "700 to 1350 nm": 8.9}, "mean_interband_ε2_from_800_to_2500_nm": 12}, "structure": {"cell": {"a": 6.654}, "sites": [["Y", "4a", 0, 0, 0], ["Pd", "8c", 0.25, 0.25, 0.25], ["Ag", "4b", 0.5, 0.5, 0.5]], "relaxed_in": "r²SCAN", "starting_structure": "a calculated one from the Alexandria database"}, "ground_state": {"method": "r²SCAN", "program": "dft", "energy_above_hull_meV_per_atom": 88, "magnetic_order": "none"}, "notes_on_the_results": {"notes": ["The mean ε₁ first rises through zero at 2.19 eV, but with an ε₂ of 7.8 that is too damped to count as a plasmon. The lowest zero that is sharp, or has little loss, is the plasmon at 10.58 eV.", "Up to 8 eV, the mean ε₂ of the transitions between bands has local peaks of 11 at 3.7 eV, 11 at 5.2 eV and 6.4 at 6.2 eV. It is already over 1 at 0.3 eV, the lowest energy that is looked at, so no onset is given. A clear window, in which it stays under 1 just above the plasmon, is looked for only where the plasmon lies under 5 eV.", "Between 0.5 and 5 eV, a small sphere of it in water absorbs with its most prominent peak at 1.76 eV, where its cross-section for each volume is 38 μm² per μm³ and ε is −4.1 + 4.9i. By 5 eV that cross-section has risen further, to 55. The sphere's plasmon needs ε₁ near −3.5 and a small ε₂."]}, "run_times": {"this_property": ["r²SCAN single point with independent-particle optics (4 atoms, 9×9×9 k-mesh, 72 bands, k·p interpolation between the k-points): 23 s on 4 vCPUs (Intel Xeon)."]}}